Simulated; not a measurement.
{"material": "Hf on AlGaAs₂(110)", "family": "semiconductors under one contact", "design": {"semiconductor": "AlGaAs2", "face": "(110)", "contact": "Hf"}, "name": "Hf on AlGaAs₂(110)", "semiconductor": "AlGaAs2", "semiconductor_face": "(110)", "contact": "Hf", "contact_structure": "hcp", "contact_space_group": "P6_3/mmc", "spin": "none, so any magnetic order is left out", "terminating_element": null, "segregated_element": null, "method": "Periodic cells of alternating semiconductor and contact, each with two interfaces and its own orientation of the contact, which takes the strain. The learned potential PET-MAD chose each cell's endings and arrangement. Our DFT code then relaxed all but the semiconductor's middle in r²SCAN (PAW, 480 eV). A barrier joins r²SCAN's Fermi level to the bulk's HSE06 band edges through the electrostatic potential in that middle, with spin–orbit coupling in the valence edge. It and the interface energy are means of the cell's two interfaces. The interface energy is against the bulk semiconductor and the strained contact, whose strain energy is the learned potential's, at the chemical potentials given, which are in the middle of any range that is left free, and against the pure element for any added atoms. That with no reservoir has each cell at the potentials that favour it least, of those that the two crystals allow with the difference between the two mixed elements held as given. A relaxation has settled once its forces are under 0.12 eV/Å and the next step promises under 0.03 eV, or once they are under 0.35 eV/Å and two steps have gained under 0.03 eV.", "check_against_measurements": {"summary": "The calculated electron barriers were compared with 84 published values, for cleanly laid metals and a few silicides on 16 semiconductors, and their difference between two semiconductors under one contact was 0.42 eV off (root mean square), or 0.38 eV without two partly finished cases. Diamond, SiC, GaN and ZnO were then set aside, as their barriers had been 0.6 to 1.2 eV off in separate checks of changing the contact, and on the other eleven it was 0.30 eV off, against 0.58 eV for predicting none, with barriers that were 0.16 eV too low on average, and nearly 0.4 eV on ZnS, ZnTe and CdTe. The difference between two contacts on one III–V crystal was worse than predicting none, and so was that between two nitrides or other such compounds on Si or Ge. On Ge, counting a later comparison, six of the seven contacts that were calculated under 0.35 eV measure 0.49 to 0.60. The ordered alloys, InAs, GaSb, AlSb, AlP, BP, BAs, BeTe, CdSe, the polar faces of CdS, compound contacts on any of these but Si and Ge, hole barriers, interface energies and the effect of changing the face are unchecked.", "properties": {"electron barrier": {"bar": "missed, with an error in a change of 0.42 eV, against a bar of 0.40 and 1.50 for predicting no change, once two partly finished cases are counted", "least_change_taken_as_resolved": "0.45 eV"}}, "failed": {"a barrier's change between two contacts on one III–V crystal": "an error in a change of 0.22 eV, against a bar of 0.40 and 0.17 for predicting no change", "a barrier's change between two nitrides or other such compounds on Si or Ge": "an error in a change of 0.36 eV, against a bar of 0.40 and 0.26 for predicting no change"}}, "notes": ["arsenic's chemical potential is against its layers as r²SCAN relaxed them, which lie much further apart than in grey arsenic", "every interface is clean and at 0 K; the search lets the outer 3 to 4 Å of each crystal mix, which for a reactive metal can take up most or all of the contact, as that may be only 11 Å thick", "the search is short and can miss the lowest arrangement, and the barriers have no image lowering or band bending", "the k-mesh is shifted to leave out the zone's centre, so states at a band's very edge aren't sampled; a negative barrier means that the Fermi level lies in the band, and its size is rough", "VASP supplied the band edges' small steps from the k-mesh to the true extrema, and the spin–orbit shift", "the two mixed elements' chemical potentials differ as the energies of formation of AlAs and GaAs do, or as nearly as the contact allows", "AlGaAs₂ is an ordered crystal, which stands for the alloy with equal parts", "a parent compound's calculated gap is 0.2 to 0.4 eV too narrow, so this crystal's is probably narrower than the real alloy's"], "caution": "Some of these results are doubtful; see the notes after them.", "electron_barrier_eV": 0.69, "hole_barrier_eV": 1.05, "hse06_band_gap_eV": 1.74, "interface_energy_J_per_m2": -0.37, "interface_energy_with_no_reservoir_J_per_m2": -0.14, "values_are": "means over the cells", "cells_without_a_result": 0, "barrier_standard_error_eV": 0.14, "barrier_standard_error_is": "from the difference between a cell's two interfaces", "chemical_potentials_against_the_elements_eV": {"Al": -0.79, "Ga": -0.45, "As": -0.45, "Hf": 0.0}, "cells": [{"contact_face": "(10-11)", "contact_strains_percent": [0.4, -1.5], "area_angstrom2": 91.0, "formula": "Al24As57Ga27Hf55", "electron_barrier_eV": 0.7, "hole_barrier_eV": 1.04, "interface_energy_J_per_m2": -0.49, "rough_electron_barriers_at_the_semiconductors_upper_and_lower_faces_from_the_field_in_its_middle_eV": [0.9, 0.49], "depth_of_the_deepest_atom_whose_bonding_differs_from_the_bulks_angstrom": 3.7, "k_mesh": [4, 4, 1], "largest_force_eV_per_angstrom": 0.05, "relaxation_settled": true, "thickest_mixed_layer_angstrom": 3.6, "contact_atoms": 55, "contact_atoms_over_3.6_angstrom_from_the_semiconductors": 21, "structure_from_the_learned_potential": {"lattice_angstrom": [[8.029, 5.667, 0.0], [-8.029, 5.667, 0.0], [-4.544, -1.804, 39.541]], "species": ["Hf", "Hf", "Hf", "Hf", "Hf", "Hf", "Hf", "Hf", "Hf", "Hf", "As", "Ga", "Hf", "Hf", "As", "Hf", "Hf", "Hf", "Hf", "Hf", "As", "As", "Hf", "Hf", "Ga", "As", "Ga", "Hf", "Al", "As", "Al", "As", "Al", "Al", "As", "As", "As", "As", "As", "Ga", "As", "Ga", "Ga", "Ga", "Al", "Al", "Al", "Al", "As", "As", "As", "As", "Ga", "As", "Ga", "As", "Ga", "As", "Ga", "As", "Al", "Al", "Al", "Al", "As", "As", "As", "As", "Ga", "As", "Ga", "As", "Ga", "As", "Ga", "As", "Al", "Al", "Al", "Al", "As", "As", "As", "As", "Ga", "As", "Ga", "As", "Ga", "As", "Ga", "As", "Al", "Al", "Al", "Al", "As", "As", "As", "As", "Ga", "As", "Ga", "As", "Ga", "As", "Ga", "As", "As", "As", "Al", "As", "As", "Al", "Al", "Al", "Ga", "Ga", "As", "As", "As", "Ga", "Ga", "Hf", "Hf", "Hf", "As", "As", "As", "As", "As", "Hf", "Hf", "Hf", "Hf", "Hf", "Hf", "Hf", "Hf", "Hf", "Hf", "Hf", "Hf", "Hf", "Hf", "Hf", "Hf", "Hf", "Hf", "Hf", "Hf", "Hf", "Hf", "Hf", "Hf", "Hf", "Hf", "Hf", "Hf", "Hf", "Hf", "Hf", "Hf"], "cartesian_positions_angstrom": [[-4.684, 5.474, -18.544], [1.683, 5.306, -18.41], [-1.466, 5.465, -18.392], [4.993, 5.342, -18.292], [0.233, 10.99, -17.973], [0.171, 2.758, -17.778], [-3.474, 2.819, -17.808], [3.378, 2.721, -17.774], [1.324, 8.131, -17.738], [-1.647, 8.393, -17.322], [-1.691, 3.882, -16.167], [-5.494, 4.392, -16.192], [3.309, 6.318, -16.054], [6.383, 6.646, -15.953], [1.842, 3.97, -15.828], [-3.258, 6.062, -15.841], [0.111, 6.084, -15.665], [-6.323, 6.932, -15.316], [-0.047, 9.782, -15.033], [4.361, 3.61, -14.859], [1.866, 7.92, -14.502], [-1.586, 7.684, -14.394], [-3.602, 3.257, -14.294], [-0.288, 3.314, -14.074], [4.964, 6.175, -13.638], [-4.465, 6.637, -13.503], [-0.33, 0.718, -13.41], [-2.122, 5.567, -12.605], [1.96, 2.671, -12.434], [0.565, 5.144, -12.503], [-1.994, 2.353, -12.083], [4.005, 4.33, -12.15], [1.959, 8.467, -12.059], [-1.969, 8.68, -12.078], [0.059, 10.014, -12.0], [-3.96, 3.909, -11.654], [-2.026, 7.051, -10.176], [-6.072, 7.204, -10.144], [2.021, 7.115, -10.013], [0.071, 5.657, -10.107], [6.047, 6.994, -9.904], [4.004, 5.659, -10.017], [-4.145, 5.718, -9.98], [0.048, 11.347, -9.922], [1.988, 2.822, -8.044], [-2.01, 8.481, -8.044], [2.052, 8.503, -7.997], [-2.015, 2.847, -8.003], [-0.011, 4.244, -8.084], [4.002, 4.207, -8.047], [0.027, 9.856, -8.008], [-4.005, 4.277, -8.009], [-4.015, 5.667, -6.022], [2.007, 7.089, -6.022], [8.029, 5.667, -6.022], [-2.007, 7.089, -6.022], [0.0, 5.667, -6.022], [-2.007, 1.422, -6.022], [4.015, 5.667, -6.022], [2.007, 1.422, -6.022], [2.007, 8.5, -4.015], [-2.007, 8.5, -4.015], [-2.007, 2.833, -4.015], [2.007, 2.833, -4.015], [-4.015, 4.245, -4.015], [0.0, 9.911, -4.015], [0.0, 4.245, -4.015], [4.015, 4.245, -4.015], [-4.015, 5.667, -2.007], [2.007, 7.089, -2.007], [8.029, 5.667, -2.007], [-2.007, 7.089, -2.007], [0.0, 5.667, -2.007], [-2.007, 1.422, -2.007], [4.015, 5.667, -2.007], [2.007, 1.422, -2.007], [2.007, 8.5, 0.0], [-2.007, 8.5, 0.0], [-2.007, 2.833, 0.0], [2.007, 2.833, 0.0], [-4.015, 4.245, 0.0], [0.0, 9.911, 0.0], [0.0, 4.245, 0.0], [4.015, 4.245, 0.0], [-4.015, 5.667, 2.007], [2.007, 7.089, 2.007], [8.029, 5.667, 2.007], [-2.007, 7.089, 2.007], [0.0, 5.667, 2.007], [-2.007, 1.422, 2.007], [4.015, 5.667, 2.007], [2.007, 1.422, 2.007], [2.007, 8.5, 4.015], [-2.007, 8.5, 4.015], [-2.007, 2.833, 4.015], [2.007, 2.833, 4.015], [-4.015, 4.245, 4.015], [0.0, 9.911, 4.015], [0.0, 4.245, 4.015], [4.015, 4.245, 4.015], [-4.015, 5.667, 6.022], [2.007, 7.089, 6.022], [8.029, 5.667, 6.022], [-2.007, 7.089, 6.022], [0.0, 5.667, 6.022], [-2.007, 1.422, 6.022], [4.015, 5.667, 6.022], [2.007, 1.422, 6.022], [0.066, 9.687, 7.912], [-4.092, 4.019, 7.911], [2.002, 2.938, 7.963], [3.987, 4.388, 8.117], [0.02, 4.389, 8.116], [-2.109, 8.552, 7.983], [-1.914, 2.886, 7.984], [2.002, 8.126, 8.318], [0.142, 11.085, 9.824], [-4.155, 5.419, 9.823], [-6.022, 7.052, 9.867], [-1.623, 1.407, 9.894], [-2.388, 7.073, 9.893], [3.838, 5.994, 10.067], [0.174, 5.999, 10.06], [2.004, 7.407, 11.698], [0.331, 2.322, 11.834], [-4.349, 7.991, 11.833], [0.451, 9.801, 11.943], [-4.484, 4.136, 11.942], [1.998, 4.481, 11.926], [-1.309, 4.41, 12.108], [5.319, 4.411, 12.105], [-1.172, 7.625, 12.124], [5.183, 7.629, 12.12], [-6.026, 5.5, 13.849], [-2.928, 5.483, 13.901], [6.937, 5.475, 13.914], [0.417, 5.466, 13.948], [3.589, 5.47, 13.93], [2.006, 2.815, 14.394], [0.482, 8.463, 14.487], [3.523, 8.464, 14.476], [-1.145, 2.822, 14.495], [-2.87, 8.494, 14.493], [-4.443, 6.672, 16.428], [0.434, 1.005, 16.429], [-1.233, 6.662, 16.359], [2.004, 6.651, 16.474], [5.236, 6.656, 16.346], [3.58, 4.061, 16.854], [0.438, 4.061, 16.9], [-1.227, 9.736, 16.862], [2.004, 9.741, 16.788], [-2.794, 4.06, 16.818], [-2.832, 7.937, 18.865], [2.081, 2.281, 19.018], [0.423, 7.956, 18.818], [3.594, 7.93, 18.825], [-1.201, 2.291, 18.825], [5.154, 5.354, 19.251], [2.011, 5.341, 19.408], [0.417, 11.078, 19.23], [-4.408, 5.331, 19.168], [-1.226, 5.352, 19.256]]}, "structure_relaxed_in_r2scan": {"lattice_angstrom": [[8.029, 5.667, 0.0], [-8.029, 5.667, 0.0], [-4.59, -1.876, 39.512]], "species": ["Hf", "Hf", "Hf", "Hf", "Hf", "Hf", "Hf", "Hf", "Hf", "Hf", "As", "Ga", "Hf", "Hf", "As", "Hf", "Hf", "Hf", "Hf", "Hf", "As", "As", "Hf", "Hf", "Ga", "As", "Ga", "Hf", "Al", "As", "Al", "As", "Al", "Al", "As", "As", "As", "As", "As", "Ga", "As", "Ga", "Ga", "Ga", "Al", "Al", "Al", "Al", "As", "As", "As", "As", "Ga", "As", "Ga", "As", "Ga", "As", "Ga", "As", "Al", "Al", "Al", "Al", "As", "As", "As", "As", "Ga", "As", "Ga", "As", "Ga", "As", "Ga", "As", "Al", "Al", "Al", "Al", "As", "As", "As", "As", "Ga", "As", "Ga", "As", "Ga", "As", "Ga", "As", "Al", "Al", "Al", "Al", "As", "As", "As", "As", "Ga", "As", "Ga", "As", "Ga", "As", "Ga", "As", "As", "As", "Al", "As", "As", "Al", "Al", "Al", "Ga", "Ga", "As", "As", "As", "Ga", "Ga", "Hf", "Hf", "Hf", "As", "As", "As", "As", "As", "Hf", "Hf", "Hf", "Hf", "Hf", "Hf", "Hf", "Hf", "Hf", "Hf", "Hf", "Hf", "Hf", "Hf", "Hf", "Hf", "Hf", "Hf", "Hf", "Hf", "Hf", "Hf", "Hf", "Hf", "Hf", "Hf", "Hf", "Hf", "Hf", "Hf", "Hf", "Hf"], "cartesian_positions_angstrom": [[-4.635, 5.508, -18.593], [1.703, 5.357, -18.433], [-1.44, 5.484, -18.408], [5.055, 5.343, -18.242], [0.279, 11.01, -18.029], [0.147, 2.808, -17.757], [-3.44, 2.866, -17.826], [3.376, 2.767, -17.819], [1.353, 8.162, -17.704], [-1.617, 8.382, -17.362], [-1.709, 3.898, -16.131], [-5.436, 4.427, -16.227], [3.331, 6.428, -16.083], [6.402, 6.65, -15.907], [1.852, 4.004, -15.826], [-3.264, 6.105, -15.844], [0.092, 6.098, -15.711], [-6.317, 6.95, -15.333], [0.045, 9.762, -15.035], [4.466, 3.744, -15.007], [1.831, 7.818, -14.417], [-1.602, 7.714, -14.397], [-3.64, 3.259, -14.321], [-0.278, 3.289, -14.091], [4.882, 6.254, -13.618], [-4.438, 6.652, -13.522], [-0.281, 0.698, -13.419], [-2.149, 5.537, -12.6], [1.965, 2.642, -12.467], [0.531, 5.104, -12.453], [-2.004, 2.411, -12.096], [3.975, 4.313, -12.183], [1.949, 8.471, -12.021], [-2.01, 8.666, -12.059], [0.027, 9.988, -11.967], [-3.996, 3.951, -11.602], [-2.026, 7.066, -10.124], [-6.09, 7.225, -10.152], [2.018, 7.09, -9.999], [0.044, 5.659, -10.081], [6.028, 7.004, -9.926], [4.008, 5.636, -10.046], [-4.151, 5.77, -9.962], [0.036, 11.357, -9.928], [1.987, 2.83, -8.05], [-2.01, 8.496, -8.037], [2.044, 8.507, -8.008], [-2.024, 2.843, -8.019], [-0.018, 4.248, -8.062], [4.001, 4.217, -8.039], [0.023, 9.874, -8.001], [-4.012, 4.288, -8.009], [-4.015, 5.667, -6.022], [2.007, 7.089, -6.022], [8.029, 5.667, -6.022], [-2.007, 7.089, -6.022], [0.0, 5.667, -6.022], [-2.007, 1.422, -6.022], [4.015, 5.667, -6.022], [2.007, 1.422, -6.022], [2.007, 8.5, -4.015], [-2.007, 8.5, -4.015], [-2.007, 2.833, -4.015], [2.007, 2.833, -4.015], [-4.015, 4.245, -4.015], [0.0, 9.911, -4.015], [0.0, 4.245, -4.015], [4.015, 4.245, -4.015], [-4.015, 5.667, -2.007], [2.007, 7.089, -2.007], [8.029, 5.667, -2.007], [-2.007, 7.089, -2.007], [0.0, 5.667, -2.007], [-2.007, 1.422, -2.007], [4.015, 5.667, -2.007], [2.007, 1.422, -2.007], [2.007, 8.5, 0.0], [-2.007, 8.5, 0.0], [-2.007, 2.833, 0.0], [2.007, 2.833, 0.0], [-4.015, 4.245, 0.0], [0.0, 9.911, 0.0], [0.0, 4.245, 0.0], [4.015, 4.245, 0.0], [-4.015, 5.667, 2.007], [2.007, 7.089, 2.007], [8.029, 5.667, 2.007], [-2.007, 7.089, 2.007], [0.0, 5.667, 2.007], [-2.007, 1.422, 2.007], [4.015, 5.667, 2.007], [2.007, 1.422, 2.007], [2.007, 8.5, 4.015], [-2.007, 8.5, 4.015], [-2.007, 2.833, 4.015], [2.007, 2.833, 4.015], [-4.015, 4.245, 4.015], [0.0, 9.911, 4.015], [0.0, 4.245, 4.015], [4.015, 4.245, 4.015], [-4.015, 5.667, 6.022], [2.007, 7.089, 6.022], [8.029, 5.667, 6.022], [-2.007, 7.089, 6.022], [0.0, 5.667, 6.022], [-2.007, 1.422, 6.022], [4.015, 5.667, 6.022], [2.007, 1.422, 6.022], [0.081, 9.68, 7.891], [-4.096, 4.012, 7.889], [2.008, 2.933, 7.97], [3.993, 4.386, 8.11], [0.022, 4.386, 8.109], [-2.098, 8.556, 7.992], [-1.916, 2.891, 7.99], [2.007, 8.108, 8.366], [0.134, 11.078, 9.816], [-4.148, 5.41, 9.812], [-6.021, 7.04, 9.863], [-1.63, 1.379, 9.877], [-2.384, 7.045, 9.88], [3.806, 5.985, 10.059], [0.216, 5.986, 10.057], [2.009, 7.378, 11.62], [0.32, 2.384, 11.798], [-4.336, 8.048, 11.802], [0.549, 9.83, 11.953], [-4.559, 4.162, 11.948], [2.005, 4.508, 11.875], [-1.357, 4.431, 12.043], [5.381, 4.426, 12.04], [-1.124, 7.676, 12.063], [5.142, 7.675, 12.063], [-6.02, 5.494, 13.935], [-2.911, 5.434, 13.924], [6.922, 5.431, 13.934], [0.408, 5.425, 13.928], [3.607, 5.421, 13.912], [2.003, 2.8, 14.404], [0.462, 8.436, 14.512], [3.544, 8.434, 14.498], [-1.133, 2.781, 14.469], [-2.882, 8.447, 14.472], [-4.449, 6.629, 16.411], [0.429, 0.969, 16.402], [-1.221, 6.632, 16.332], [2.018, 6.584, 16.408], [5.236, 6.621, 16.313], [3.572, 4.015, 16.855], [0.433, 4.016, 16.882], [-1.238, 9.686, 16.868], [1.996, 9.691, 16.778], [-2.797, 4.005, 16.822], [-2.846, 7.902, 18.82], [2.081, 2.237, 18.977], [0.425, 7.925, 18.757], [3.588, 7.893, 18.782], [-1.187, 2.265, 18.788], [5.117, 5.302, 19.233], [1.983, 5.289, 19.384], [0.424, 11.034, 19.2], [-4.422, 5.274, 19.165], [-1.208, 5.299, 19.253]]}}, {"contact_face": "(0001)", "contact_strains_percent": [2.3, -5.9], "area_angstrom2": 68.3, "formula": "Al18As44Ga22Hf54", "electron_barrier_eV": 0.68, "hole_barrier_eV": 1.06, "interface_energy_J_per_m2": -0.25, "rough_electron_barriers_at_the_semiconductors_upper_and_lower_faces_from_the_field_in_its_middle_eV": [0.49, 0.86], "k_mesh": [6, 2, 1], "largest_force_eV_per_angstrom": 0.077, "relaxation_settled": true, "thickest_mixed_layer_angstrom": 2.1, "contact_atoms": 54, "contact_atoms_over_3.6_angstrom_from_the_semiconductors": 32, "structure_from_the_learned_potential": {"lattice_angstrom": [[0.0, 5.667, 0.0], [-12.044, 0.0, 0.0], [2.989, -1.57, 44.481]], "species": ["Hf", "Hf", "Hf", "Hf", "Hf", "Hf", "Hf", "Hf", "Hf", "Hf", "Hf", "Hf", "Hf", "Hf", "Hf", "Hf", "As", "As", "Ga", "As", "As", "Hf", "Ga", "Ga", "Al", "As", "Al", "As", "Al", "As", "As", "As", "As", "Ga", "Ga", "Ga", "Al", "Al", "Al", "As", "As", "As", "Ga", "As", "Ga", "As", "Ga", "As", "Al", "Al", "Al", "As", "As", "As", "Ga", "As", "Ga", "As", "Ga", "As", "Al", "Al", "Al", "As", "As", "As", "Ga", "As", "Ga", "As", "Ga", "As", "Al", "Al", "Al", "As", "As", "As", "Ga", "As", "Ga", "As", "Ga", "As", "As", "As", "As", "Al", "Al", "Al", "As", "As", "As", "Ga", "Ga", "Ga", "Hf", "Hf", "Ga", "Hf", "Hf", "Hf", "As", "As", "As", "As", "Hf", "Hf", "Hf", "Hf", "Hf", "Hf", "Hf", "Hf", "Hf", "Hf", "Hf", "Hf", "Hf", "Hf", "Hf", "Hf", "Hf", "Hf", "Hf", "Hf", "Hf", "Hf", "Hf", "Hf", "Hf", "Hf", "Hf", "Hf", "Hf", "Hf", "Hf", "Hf"], "cartesian_positions_angstrom": [[-1.994, 0.628, -19.273], [-3.49, 3.484, -19.238], [-5.059, 0.771, -19.193], [-0.435, 3.563, -19.086], [-8.05, 0.86, -18.894], [-11.088, 0.793, -18.901], [-6.498, 3.652, -18.897], [-9.498, 3.61, -18.851], [-3.629, 5.25, -16.894], [-1.947, 2.234, -16.832], [-4.849, 2.438, -16.584], [-0.667, 5.2, -16.557], [-6.505, 5.57, -16.486], [-9.556, 5.438, -16.411], [-11.03, 2.608, -16.261], [-7.926, 2.684, -16.141], [-2.595, 3.814, -14.857], [-0.705, 1.372, -14.476], [-5.263, 4.308, -14.417], [-5.917, 1.677, -14.16], [-9.52, 1.483, -14.133], [-3.294, 0.833, -14.196], [-11.234, 5.047, -14.163], [-7.944, 5.14, -14.108], [-2.047, 2.831, -12.356], [-4.007, 4.47, -12.1], [-9.961, 2.697, -11.982], [-11.943, 4.115, -12.043], [-5.982, 2.888, -11.958], [-8.019, 4.206, -11.892], [-1.991, 1.453, -10.19], [-10.041, 1.347, -9.986], [-6.022, 1.454, -9.989], [-0.025, 5.623, -10.077], [-4.024, 5.745, -9.997], [-8.014, 5.681, -9.95], [-1.996, 2.789, -8.081], [-10.058, 2.832, -8.021], [-6.001, 2.865, -7.991], [-0.021, 4.236, -8.044], [-3.984, 4.247, -8.047], [-8.028, 4.222, -7.999], [-8.029, 0.0, -6.022], [-10.037, 1.422, -6.022], [-4.015, 0.0, -6.022], [-6.022, 1.422, -6.022], [0.0, 0.0, -6.022], [-2.007, 1.422, -6.022], [-10.037, 2.833, -4.015], [-6.022, 2.833, -4.015], [-2.007, 2.833, -4.015], [-8.029, 4.245, -4.015], [-4.015, 4.245, -4.015], [0.0, 4.245, -4.015], [-8.029, 0.0, -2.007], [-10.037, 1.422, -2.007], [-4.015, 0.0, -2.007], [-6.022, 1.422, -2.007], [0.0, 0.0, -2.007], [-2.007, 1.422, -2.007], [-10.037, 2.833, 0.0], [-6.022, 2.833, 0.0], [-2.007, 2.833, 0.0], [-8.029, 4.245, 0.0], [-4.015, 4.245, 0.0], [0.0, 4.245, 0.0], [-8.029, 0.0, 2.007], [-10.037, 1.422, 2.007], [-4.015, 0.0, 2.007], [-6.022, 1.422, 2.007], [0.0, 0.0, 2.007], [-2.007, 1.422, 2.007], [-10.037, 2.833, 4.015], [-6.022, 2.833, 4.015], [-2.007, 2.833, 4.015], [-8.029, 4.245, 4.015], [-4.015, 4.245, 4.015], [0.0, 4.245, 4.015], [-8.029, 0.0, 6.022], [-10.037, 1.422, 6.022], [-4.015, 0.0, 6.022], [-6.022, 1.422, 6.022], [0.0, 0.0, 6.022], [-2.007, 1.422, 6.022], [-8.03, 4.281, 8.069], [-4.039, 4.246, 8.075], [-12.027, 4.245, 8.071], [-2.011, 2.914, 7.91], [-6.058, 2.826, 8.026], [-10.005, 2.832, 8.02], [-2.016, 1.496, 9.876], [-10.11, 1.465, 10.073], [-5.963, 1.472, 10.09], [-4.004, 5.532, 10.231], [-0.03, 5.532, 10.226], [-8.034, 5.436, 10.314], [-0.092, 2.956, 11.255], [-3.926, 2.959, 11.268], [-8.013, 3.518, 12.081], [-2.013, 0.471, 12.435], [-5.427, 0.498, 12.634], [-10.615, 0.496, 12.607], [-8.02, 1.024, 13.088], [-2.004, 3.352, 13.071], [-10.45, 3.426, 13.294], [-5.595, 3.438, 13.325], [-3.561, 1.976, 14.899], [-0.439, 1.965, 14.876], [-8.02, 4.713, 14.952], [-2.011, 4.921, 15.269], [-6.556, 1.846, 15.354], [-9.493, 1.837, 15.333], [-4.995, 4.944, 15.439], [-11.062, 4.93, 15.402], [-9.495, 3.724, 17.737], [-8.024, 0.786, 17.748], [-0.508, 3.717, 17.688], [-11.085, 0.958, 17.81], [-3.516, 3.716, 17.723], [-2.02, 0.949, 17.682], [-6.55, 3.72, 17.778], [-4.984, 0.944, 17.877], [-9.518, 1.978, 20.314], [-8.019, 4.817, 20.338], [-0.519, 1.995, 20.256], [-11.038, 4.802, 20.277], [-3.514, 2.012, 20.325], [-2.025, 4.848, 20.263], [-6.524, 2.002, 20.396], [-5.031, 4.829, 20.384], [-9.512, 3.726, 22.819], [-8.005, 0.89, 22.916], [-0.532, 3.748, 22.754], [-11.029, 0.921, 22.785], [-3.554, 3.737, 22.874], [-2.037, 0.915, 22.8], [-6.532, 3.743, 22.952], [-5.016, 0.917, 22.97]]}, "structure_relaxed_in_r2scan": {"lattice_angstrom": [[0.0, 5.667, 0.0], [-12.044, 0.0, 0.0], [2.965, -1.513, 44.574]], "species": ["Hf", "Hf", "Hf", "Hf", "Hf", "Hf", "Hf", "Hf", "Hf", "Hf", "Hf", "Hf", "Hf", "Hf", "Hf", "Hf", "As", "As", "Ga", "As", "As", "Hf", "Ga", "Ga", "Al", "As", "Al", "As", "Al", "As", "As", "As", "As", "Ga", "Ga", "Ga", "Al", "Al", "Al", "As", "As", "As", "Ga", "As", "Ga", "As", "Ga", "As", "Al", "Al", "Al", "As", "As", "As", "Ga", "As", "Ga", "As", "Ga", "As", "Al", "Al", "Al", "As", "As", "As", "Ga", "As", "Ga", "As", "Ga", "As", "Al", "Al", "Al", "As", "As", "As", "Ga", "As", "Ga", "As", "Ga", "As", "As", "As", "As", "Al", "Al", "Al", "As", "As", "As", "Ga", "Ga", "Ga", "Hf", "Hf", "Ga", "Hf", "Hf", "Hf", "As", "As", "As", "As", "Hf", "Hf", "Hf", "Hf", "Hf", "Hf", "Hf", "Hf", "Hf", "Hf", "Hf", "Hf", "Hf", "Hf", "Hf", "Hf", "Hf", "Hf", "Hf", "Hf", "Hf", "Hf", "Hf", "Hf", "Hf", "Hf", "Hf", "Hf", "Hf", "Hf", "Hf", "Hf"], "cartesian_positions_angstrom": [[-1.957, 0.537, -19.332], [-3.538, 3.426, -19.301], [-5.082, 0.793, -19.226], [-0.379, 3.56, -19.089], [-8.011, 1.046, -18.751], [-11.056, 0.825, -18.901], [-6.538, 3.764, -18.778], [-9.476, 3.638, -18.829], [-3.632, 5.26, -17.012], [-1.969, 2.244, -16.952], [-4.838, 2.529, -16.591], [-0.686, 5.218, -16.62], [-6.44, 5.7, -16.417], [-9.546, 5.462, -16.421], [-11.026, 2.675, -16.33], [-7.949, 2.822, -16.117], [-2.562, 3.82, -14.94], [-0.693, 1.394, -14.568], [-5.34, 4.327, -14.37], [-5.813, 1.7, -14.125], [-9.506, 1.513, -14.153], [-3.232, 0.728, -14.241], [-11.238, 5.024, -14.19], [-7.983, 5.109, -14.088], [-2.123, 2.788, -12.395], [-4.036, 4.448, -12.07], [-9.991, 2.675, -11.988], [-11.996, 4.08, -12.062], [-5.988, 2.879, -11.929], [-8.056, 4.171, -11.863], [-1.986, 1.472, -10.166], [-10.057, 1.328, -9.984], [-6.025, 1.431, -9.977], [-0.04, 5.607, -10.093], [-4.004, 5.75, -9.984], [-8.027, 5.671, -9.948], [-1.993, 2.796, -8.075], [-10.062, 2.827, -8.034], [-6.008, 2.863, -8.001], [-0.018, 4.243, -8.037], [-3.988, 4.247, -8.034], [-8.035, 4.222, -7.988], [-8.029, 0.0, -6.022], [-10.037, 1.422, -6.022], [-4.015, 0.0, -6.022], [-6.022, 1.422, -6.022], [0.0, 0.0, -6.022], [-2.007, 1.422, -6.022], [-10.037, 2.833, -4.015], [-6.022, 2.833, -4.015], [-2.007, 2.833, -4.015], [-8.029, 4.245, -4.015], [-4.015, 4.245, -4.015], [0.0, 4.245, -4.015], [-8.029, 0.0, -2.007], [-10.037, 1.422, -2.007], [-4.015, 0.0, -2.007], [-6.022, 1.422, -2.007], [0.0, 0.0, -2.007], [-2.007, 1.422, -2.007], [-10.037, 2.833, 0.0], [-6.022, 2.833, 0.0], [-2.007, 2.833, 0.0], [-8.029, 4.245, 0.0], [-4.015, 4.245, 0.0], [0.0, 4.245, 0.0], [-8.029, 0.0, 2.007], [-10.037, 1.422, 2.007], [-4.015, 0.0, 2.007], [-6.022, 1.422, 2.007], [0.0, 0.0, 2.007], [-2.007, 1.422, 2.007], [-10.037, 2.833, 4.015], [-6.022, 2.833, 4.015], [-2.007, 2.833, 4.015], [-8.029, 4.245, 4.015], [-4.015, 4.245, 4.015], [0.0, 4.245, 4.015], [-8.029, 0.0, 6.022], [-10.037, 1.422, 6.022], [-4.015, 0.0, 6.022], [-6.022, 1.422, 6.022], [0.0, 0.0, 6.022], [-2.007, 1.422, 6.022], [-8.028, 4.282, 8.056], [-4.033, 4.27, 8.08], [-12.03, 4.269, 8.077], [-2.01, 2.932, 7.914], [-6.038, 2.831, 8.044], [-10.02, 2.838, 8.037], [-2.01, 1.502, 9.845], [-10.108, 1.487, 10.081], [-5.956, 1.485, 10.099], [-3.972, 5.547, 10.24], [-0.044, 5.55, 10.232], [-8.035, 5.453, 10.296], [-0.1, 2.939, 11.255], [-3.914, 2.936, 11.268], [-8.016, 3.608, 12.099], [-2.001, 0.434, 12.381], [-5.411, 0.448, 12.637], [-10.626, 0.452, 12.609], [-8.018, 1.045, 13.04], [-2.002, 3.3, 13.075], [-10.468, 3.404, 13.298], [-5.571, 3.412, 13.328], [-3.534, 1.871, 14.897], [-0.475, 1.864, 14.892], [-8.026, 4.69, 14.89], [-2.019, 4.889, 15.22], [-6.529, 1.803, 15.354], [-9.515, 1.803, 15.328], [-5.028, 4.905, 15.461], [-11.035, 4.896, 15.415], [-9.477, 3.688, 17.737], [-8.023, 0.679, 17.695], [-0.515, 3.651, 17.622], [-11.093, 0.973, 17.79], [-3.539, 3.653, 17.673], [-2.022, 0.954, 17.622], [-6.586, 3.662, 17.778], [-4.993, 0.946, 17.869], [-9.504, 1.911, 20.343], [-8.018, 4.779, 20.371], [-0.527, 1.947, 20.279], [-11.054, 4.738, 20.302], [-3.526, 1.957, 20.355], [-2.036, 4.768, 20.24], [-6.529, 1.98, 20.476], [-5.034, 4.782, 20.461], [-9.513, 3.721, 22.829], [-8.025, 0.888, 22.933], [-0.548, 3.764, 22.743], [-11.031, 0.934, 22.803], [-3.546, 3.705, 22.896], [-2.046, 0.871, 22.789], [-6.533, 3.765, 22.986], [-5.003, 0.884, 23.037]]}}], "notes_on_the_results": {"notes": ["in cells 1 and 2 the two interfaces together are rich in the semiconductor's anions, as the search could choose among a face's endings and add atoms; a real contact with fewer to draw on could have another barrier", "in all of its cells the two crystals have mixed, so the interface isn't abrupt: the barrier there is that of the mixed layer found, and not of the contact's own crystal and face, and the interface energy includes the heat of that reaction, as far as this thin cell and short search let it go", "the search could add or remove atoms at the chemical potentials given, as if from a reservoir, and the interface energy includes what that gained; had the two crystals been their only source, with pure elements left over or the alloy's proportions shifted, the same cells would give −0.14 J/m², or less if those elements reacted in turn"]}, "run_times": ["structure search with the learned potential PET-MAD, 4 runs (138 to 192 atoms): 539 to 875 s each on 16 vCPUs (AMD EPYC).", "r²SCAN relaxation in our DFT code, 2 runs (138 to 163 atoms): 286 to 517 s each on 16 vCPUs (AMD EPYC).", "r²SCAN single point in our DFT code (163 atoms): 2,130 s on 60 vCPUs (Intel Xeon).", "r²SCAN single point in our DFT code (138 atoms): 286 s on 16 vCPUs (AMD EPYC)."]}